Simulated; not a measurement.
{"reaction": "[NbI5]2 → 2 NbI5", "what": "Splitting the dimer of niobium pentaiodide, in the gas", "about": "Each species is calculated as one uncharged molecule in vacuum, in its lowest form found, whatever its form in a real solid, liquid or vapour. Molecules are chosen to fill series, and some have never been made.", "series": ["Splitting the dimer of MI5, in the gas", "Splitting the dimer of NbZ5, in the gas"], "method": {"program": "The DFT code, in Gaussian basis sets, with all electrons and scalar relativity (X2C).", "structures": "Shapes, conformers and spins were searched with the learned potential OrbMol-v2. The lowest few of each spin were then relaxed in PBE0-D3(BJ), which also gave the harmonic vibrations. That used x2c-TZVPPall on C and H, and the energies' basis on other atoms.", "energies": "Single points on those structures, each with a search for lower electronic states, in x2c-TZVPPall (quadruple zeta from K on) with added diffuse functions, and with no counterpoise correction. Open shells are unrestricted, and so is a singlet where that lowers it. Each species has the spin that is lowest in ωB97M-V, which is the main method. ωB97M(2) is a double hybrid.", "thermal_terms": "An ideal gas at 1 bar, of rigid rotors with PBE0-D3(BJ)'s unscaled harmonic vibrations. The entropy of modes under about 100 cm⁻¹ is damped by Grimme's formula. Only one conformer counts, so entropies and free energies of floppy molecules are rough. All the methods share these terms, and the spin–orbit shift.", "charges_and_bond_orders": "Intrinsic charges and spin populations come from the DFT code's own form of intrinsic atomic orbitals, and bond orders are Wiberg–Mayer indices in similar orbitals.", "spin_orbit_coupling": "Its shift is that of self-consistent two-component PBE0, in a triple-zeta basis with spin–orbit core potentials on heavy atoms. A light degenerate radical has its first-order lowering instead, and a free F, Cl or Br atom has its hydride's shift plus that lowering (an atom's from the DFT code's built-in PBE atom)."}, "check_against_measurements": "This reaction counts as unchecked, as the check had too few cases like it. On 20 measured enthalpies of splitting dimers (halides of Li, Na, K, Al, Ga, In, Sn and Fe, and Al2Me6), ωB97M-V is off by a mean of 5 kJ/mol (3.1%), and passes the marks that were set beforehand.", "check_of_the_search": "Of 139 random reactions that were searched again, with 2.5 times the effort and other random starts, 0 of 263 species and 2 of 32 saddles came out over 4 kJ/mol lower. The largest fall in a barrier was 41 kJ/mol (13%). The reaction enthalpies moved by a mean of 0.1 kJ/mol (0.04%). That leaves out 1 whose repeat hadn't ended.", "products_less_reactants": {"enthalpy_at_298_K_kJ_per_mol": {"ωB97M-V": 63.7, "PBE0-D3(BJ)": 74.3, "r²SCAN-D4": 39.6, "ωB97M(2)": 86.0}, "agreement": "The 4 values agree on its sign. They span 46 kJ/mol, or 73% of ωB97M-V's.", "its_parts_kJ_per_mol": {"ωB97M-V electronic energy": 71.2, "spin–orbit shift": -2.7, "PBE0-D3(BJ) zero-point energy": -1.3, "heating to 298 K": -3.5}, "PBE0-D3(BJ)_entropy_at_298_K_J_per_mol_K": 205, "ωB97M-V_Gibbs_energy_at_1_bar_kJ_per_mol": {"298 K": 3, "500 K": -43, "700 K": -89}, "D3(BJ)_dispersion's_part_of_PBE0's_value_kJ_per_mol": 60.8}, "ceilings_on_the_rate": {"method": "A rough ceiling, as no path was searched: the equilibrium constant, times the rate at which the two products would rejoin if every collision of hard spheres 5 Å across did so, and at most kT/h. A barrier to rejoining, a change of spin or the need to line up makes the real rate lower, perhaps by powers of ten. It's the forward rate alone, in the high-pressure limit, so a small molecule at a reactor's pressure can be far slower, and a surface far faster. The rates aren't checked against measurements, and an error of 10 kJ/mol changes one 8-fold at 300 °C. The methods share their entropies, whose error can be tenfold too, and isn't in the spread.", "200 °C": {"log10_of_the_rate_per_s": {"ωB97M-V": 13.0, "PBE0-D3(BJ)": 11.9, "r²SCAN-D4": 13.0, "ωB97M(2)": 10.6}, "spread_across_methods_in_powers_of_ten": 2.4, "at the cap that kT/h sets": ["ωB97M-V", "r²SCAN-D4"]}, "300 °C": {"log10_of_the_rate_per_s": {"ωB97M-V": 13.1, "PBE0-D3(BJ)": 13.1, "r²SCAN-D4": 13.1, "ωB97M(2)": 12.4}, "spread_across_methods_in_powers_of_ten": 0.7, "at the cap that kT/h sets": ["ωB97M-V", "PBE0-D3(BJ)", "r²SCAN-D4"]}, "400 °C": "In every method it's at the cap that kT/h sets, 10^13.1 per s, so the energies don't limit it."}, "species": [{"species": "[NbI5]2", "name": "niobium pentaiodide dimer", "formula": "I10Nb2", "spin": "singlet", "starts_relaxed": {"by the learned potential": 40, "by DFT, until clearly higher": 2}, "in_PBE0-D3(BJ)": {"bonds_to_the_centre": [{"ligand": "I", "count": 4, "distances_Å": {"Nb–I": 2.637}, "bond_order": 1.14, "relaxed_force_constant_N_per_m": 148, "ligand's_intrinsic_charge_e": -0.11}, {"ligand": "I", "count": 4, "distances_Å": {"Nb–I": 2.691}, "bond_order": 1.03, "relaxed_force_constant_N_per_m": 119, "ligand's_intrinsic_charge_e": -0.18}, {"ligand": "I", "count": 2, "binds": "bridging", "distances_Å": {"Nb–I": [2.923, 2.923]}, "sum_of_those_bonds'_orders": 1.03, "ligand's_intrinsic_charge_e": -0.18}], "angles_degrees": {"I–Nb–I": [79, 86, 88, 93, 106, 166, 169]}, "distance_between_the_centres_Å": 4.524, "bond_order_between_the_centres": 0.0, "centre's_charge_e": {"intrinsic": 0.75, "Bader": 1.81}, "dipole_moment_D": 0.0, "highest_filled_level_eV": -7.07, "orbital_gap_eV": 2.63, "zero_point_energy_kJ_per_mol": 19.1, "entropy_at_298_K_J_per_mol_K": 745, "strongest_harmonic_infrared_bands_[cm⁻¹,km/mol]": [[101, 1], [118, 5], [163, 1], [214, 195], [244, 313]], "atoms_Å": "Nb 0.000 0.000 0.000; I 2.015 0.989 1.384; I -0.307 -2.100 1.655; I -1.792 1.422 1.819; I -0.188 2.177 -1.571; I 1.077 -1.469 -1.907; Nb -4.409 0.685 0.746; I -6.425 -0.304 -0.638; I -4.221 -1.492 2.317; I -2.617 -0.737 -1.073; I -4.103 2.785 -0.909; I -5.486 2.154 2.653"}}, {"species": "NbI5", "name": "niobium pentaiodide", "formula": "I5Nb", "spin": "singlet", "starts_relaxed": {"by the learned potential": 16, "by DFT, until clearly higher": 3}, "in_PBE0-D3(BJ)": {"bonds_to_the_centre": [{"ligand": "I", "count": 3, "distances_Å": {"Nb–I": 2.64}, "bond_order": 1.12, "relaxed_force_constant_N_per_m": 113, "ligand's_intrinsic_charge_e": -0.13}, {"ligand": "I", "count": 2, "distances_Å": {"Nb–I": 2.694}, "bond_order": 1.02, "relaxed_force_constant_N_per_m": 126, "ligand's_intrinsic_charge_e": -0.2}], "angles_degrees": {"I–Nb–I": [90, 120, 180]}, "centre's_charge_e": {"intrinsic": 0.79, "Bader": 1.79}, "dipole_moment_D": 0.01, "highest_filled_level_eV": -7.27, "orbital_gap_eV": 2.99, "zero_point_energy_kJ_per_mol": 8.9, "entropy_at_298_K_J_per_mol_K": 475, "strongest_harmonic_infrared_bands_[cm⁻¹,km/mol]": [[238, 137], [252, 129]], "atoms_Å": "Nb 0.000 0.000 0.000; I 0.376 1.745 -1.945; I 2.627 -0.594 -0.024; I -2.626 0.593 0.024; I -0.572 -2.513 -0.572; I 0.196 0.769 2.518"}}], "notes_on_the_results": {"remarks": ["The dimer is bridged by 2 I."]}, "run_times": ["search over shapes, conformers and spins, with the learned potential OrbMol-v2, 2 runs (6 to 12 atoms): 19 to 76 s each on 4 vCPUs (AMD EPYC).", "PBE0-D3(BJ) relaxations and vibrations, in the DFT code (12 atoms): 8,581 s on 16 vCPUs (AMD EPYC).", "single points in four functionals, with PBE0's charges and bond orders, in the DFT code (12 atoms): 1,297 s on 16 vCPUs (AMD EPYC).", "PBE0-D3(BJ) relaxations and vibrations, in the DFT code (6 atoms): 1,145 s on 8 vCPUs (AMD EPYC).", "single points in four functionals, with PBE0's charges and bond orders, in the DFT code (6 atoms): 466 s on 8 vCPUs (AMD EPYC).", "PBE0 single points without and with spin–orbit coupling, in the DFT code (12 atoms): 87 s on 16 vCPUs (AMD EPYC).", "PBE0 single points without and with spin–orbit coupling, in the DFT code (6 atoms): 37 s on 8 vCPUs (AMD EPYC)."]}